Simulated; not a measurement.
{"formula": "CuSnAsS4", "space_group": "Imma", "property": "Bader charges", "method": {"name": "r²SCAN, with Bader's analysis of the density", "program": "our DFT code", "known_error": "In our tests on over 100 crystals, our DFT code's and VASP's mean charges of an element differed by 0.01 e in the median, and by about 0.3 e at most, in perchlorates, where our DFT code's match a calculation with all the electrons."}, "notes": ["Sites are numbered by element in the order of the structure's list, and are given only where an element's atoms differ by 0.05 e or more.", "A Bader charge is not an oxidation state: in a salt it's usually smaller, and in an alloy it also counts how the atoms share the space.", "Our own script averages the atoms' charges, and gives any maximum of the density on a bond between two like atoms of a non-metal or metalloid to those atoms.", "The values leave out spin–orbit coupling.", "The remaining notes are on the crystal's structure and ground state.", "r²SCAN puts Cu's and Ag's filled d levels too high, so such a compound's gap is typically 0.6 to 1.1 eV too narrow, and can close."], "values": {"mean_charges_e": {"Cu": 0.61, "Sn": 1.65, "As": 0.92, "S": -0.8}, "charges_of_unlike_sites_e": {"S1": -0.76, "S2": -0.83}, "mean_basin_volumes_Å3": {"Cu": 14.2, "Sn": 14.9, "As": 15.4, "S": 24.3}}, "structure": {"cell": {"a": 7.319, "b": 7.501, "c": 10.314}, "sites": [["Cu", "4e", 0, 0.25, 0.634], ["Sn", "4a", 0, 0, 0], ["As", "4c", 0.25, 0.25, 0.25], ["S", "8h", 0, 0.0071, 0.2481], ["S", "8i", 0.2452, 0.25, 0.9989]], "relaxed_in": "r²SCAN", "starting_structure": "a calculated one from the Alexandria database"}, "ground_state": {"method": "r²SCAN", "program": "our DFT code", "energy_above_hull_meV_per_atom": 60, "magnetic_order": "none"}, "run_times": {"this_property": ["Our DFT code, r²SCAN single point with Bader charges (14 atoms, 5×5×5 k-mesh): 21 s on 4 vCPUs (AMD EPYC)."]}}